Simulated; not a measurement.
{"property": "migration barrier of a dopant or an impurity", "host": "ZrSiO4", "host_structure": "zircon-type", "guest": "Co", "defect": "interstitial Co", "charge": 1, "unpaired_electrons": 2, "choice_of_charge": "A rough first look in r²SCAN tried the charges +3, +2, +1 and 0. This one was taken as the lowest of those over part of the gap. It needn't be the stable one at a given Fermi level.", "definition": "The highest point of the lowest path that was found on which the guest can travel without end in at least one direction, counted from the defect's lowest form (a form is a relaxed local minimum), at a fixed charge and spin. As for diffusion in equilibrium, the path needn't pass through that form, though a guest that starts there has to get out of it first. The guest may take a host atom's site while that atom stays beside it (within 3.3 Å for the lowest form, unless the path has a lower one, and about 4.7 Å on the way, or 0.3 Å more in the larger cell). It leaves out the energy to form the defect, and any trapping at others.", "method": "Plane-wave PAW DFT in our DFT code, on the host's r²SCAN lattice, with the supercell fixed and all atoms free. Forms were relaxed from many starts and joined by climbing-image elastic bands, in r²SCAN at 420 eV, in 96 sites with one mean-value k-point. The search then went on from its low forms and hops in 324 sites with the Γ point. In all it took 73 relaxations and 31 bands in r²SCAN. r²SCAN's barrier is from single points on the deciding structures, at 520 eV with one mean-value k-point. HSE06's adds to each of those the change from r²SCAN to HSE06 in the 96-site cell, where both relaxed the forms and the bands. HSE06 had no search of its own. The number of unpaired electrons was held, and a path on which it changes could be lower. A charged cell has a uniform background, and no correction, which would nearly cancel in a barrier. There is no zero-point, thermal, spin–orbit or added dispersion term.", "known_errors": "Against measured barriers of interstitials, r²SCAN missed 13 in covalent semiconductors, mostly silicon, by 0.11 eV on average (at worst 0.75 too low); 5 of H, Li and He in TiO₂, SnO₂ and In₂O₃ by 0.42 eV on average (at worst 1.15 too low); and 10 loosely measured ones, most in nitrides, by 0.43 eV on average (at worst 1.15 too low). HSE06 did about as well. None was of a halogen or in HfO₂, ZrO₂ or Al₂O₃, and a measured barrier can include trapping or be along a harder direction. The search can miss a lower form or path. A second one, with other random starts and twice the effort, moved 3 of 97 barriers by over 0.1 eV. VASP, on the same structures, came within 0.02 eV of 18 r²SCAN barriers of closed-shell defects in hosts with a gap, on average, and 0.11 at worst.", "doubts": ["Some of these results are doubtful; see the notes after them."], "migration_barrier_eV": {"r2SCAN": 0.64, "HSE06": 0.6}, "r2SCAN_barrier_is_for_travel": "along [0 0 1]", "directions": {"about": "These are r²SCAN's as relaxed, and those by extent count from form A. Directions and planes are in the conventional cell, and stand for their equivalents, which together may span more dimensions than one path does. All but the lowest had a lighter search, and so are upper bounds.", "r2SCAN_barriers_by_extent_of_travel_eV": {"along [0 0 1]": 0.64, "in all three dimensions": 2.36}}, "path": {"about": "Structures and energies here are r²SCAN's as relaxed, before the final single points, and energies count from form A. A letter stands for all of a form's copies by symmetry, and a hop may be taken either way. Up to five of the lowest forms are listed, with those on the path. Other atoms than those named may lie well off their sites.", "forms": {"A": {"r2SCAN_energy_eV": 0.0, "is": "Co between the sites. Nearest to the guest are 4 O at 1.97 to 2.10 Å and 2 O at 2.33 Å."}, "B": {"r2SCAN_energy_eV": 2.34, "is": "Co between the sites. Nearest to the guest are 6 O at 1.98 to 2.17 Å and 2 Si at 2.13 Å."}}, "hops": [{"hop": 1, "between": ["A", "A"], "largest_moves": "Co by 1.5 Å", "r2SCAN_energies_along_it_eV": [0.0, 0.2, 0.64, 0.21, 0.0], "is_the_highest": true, "its_moments_or_occupations_change_on_the_way": true}], "a_sequence_of_hops_that_repeats": [1], "at_the_highest_saddle": "Nearest to the guest are 4 O at 1.96 to 2.04 Å."}, "r2SCAN_as_relaxed_by_sites_in_the_supercell_eV": {"96": 0.65, "324": 0.64, "96, for the larger cell's form and saddle": 0.65}, "structures": {"about": "The cells are the host's r²SCAN ones. The atoms are those within 4.5 Å of the guest, in Å from it, as r²SCAN relaxed them. The saddle needn't lie beside the lowest form.", "space_group": "I4_1/amd (141)", "conventional_cell_ang": [[6.624, 0.0, 0.0], [0.0, 6.624, 0.0], [0.0, 0.0, 5.988]], "supercell_ang": [[-9.935, 9.935, 8.982], [9.935, -9.935, 8.982], [9.935, 9.935, -8.982]], "lowest_form": ["Co 0.00 0.00 0.00", "O 1.90 -0.42 0.30", "O -1.90 -0.42 -0.30", "O -0.43 1.68 1.18", "O 0.43 1.69 -1.17", "O 0.43 -1.54 -1.70", "O -0.43 -1.54 1.70", "Si 1.76 -1.68 -0.75", "Si -1.76 -1.68 0.76", "Zr 1.75 1.78 0.79", "Zr -1.75 1.78 -0.78", "O -1.67 0.49 -2.65", "O 1.67 0.49 2.66", "Zr -1.71 -1.63 -2.26", "Zr 1.70 -1.63 2.27", "Si 1.67 1.70 -2.24", "Si -1.68 1.70 2.25", "O 1.70 -2.86 0.35", "O -1.71 -2.86 -0.34", "O 2.88 1.74 -1.16", "O -2.89 1.74 1.17", "O 1.68 0.47 -3.30", "O -1.68 0.47 3.30", "O 2.90 -1.69 -1.87", "O -2.90 -1.69 1.88", "O 1.65 3.82 0.33", "O -1.66 3.82 -0.33", "O -1.68 2.93 -2.68", "O 1.67 2.93 2.68", "O 3.79 1.72 1.18", "O -3.80 1.72 -1.18", "Zr 1.67 -1.61 -3.76", "Zr -1.68 -1.61 3.77", "Si -1.66 1.69 -3.74", "Si 1.66 1.69 3.75", "O -0.44 -1.61 -4.13", "O 0.43 -1.61 4.14"], "highest_saddle": ["Co 0.00 0.00 0.00", "O 1.86 -0.43 0.45", "O -0.43 1.86 -0.45", "O -0.44 -1.71 -1.02", "O -1.72 -0.44 1.02", "Si -1.75 -1.74 0.00", "Zr 1.80 1.80 0.00", "O 1.65 0.47 -1.89", "O 0.47 1.65 1.89", "Si 1.73 -1.68 1.52", "Si -1.68 1.73 -1.51", "Zr 1.76 -1.69 -1.52", "Zr -1.69 1.76 1.53", "O -1.62 0.46 -2.53", "O 0.46 -1.62 2.53", "O 1.70 -2.86 0.41", "O -2.86 1.70 -0.41", "O -2.89 -1.70 -1.11", "O -1.70 -2.89 1.11", "O 0.47 -1.63 -3.39", "O -1.63 0.47 3.39", "Zr -1.65 -1.64 -3.02", "Zr -1.64 -1.65 3.02", "Si 1.68 1.68 -2.98", "Si 1.68 1.68 2.99", "O 1.74 2.92 -1.93", "O 2.92 1.74 1.93", "O 3.83 1.69 -0.42", "O 1.69 3.83 0.42", "O -1.68 2.92 -2.60", "O 2.92 -1.68 2.60", "O 3.80 -1.65 -1.09", "O -1.65 3.80 1.09", "O 0.46 1.70 -4.05", "O 1.69 0.46 4.05"]}, "notes_on_the_results": {"doubts": ["By the program's test, r²SCAN's top is a crossing of two electronic states, and not a smooth saddle."]}, "warnings_in_any_run_including_those_set_aside": {"cutoff_below_recommended": "The cutoff of 420 eV is below the recommended 500 eV.", "changed_orbitals": "An atom's p, d or f electrons moved to other orbitals or atoms between two SCF runs.", "changed_spin": "The magnetic moment of an atom or the cell changed by 0.3 Bohr magnetons between two SCF runs.", "neb_electronic_states": "The barrier may be based on energies from two different electronic states.", "band_order_not_read": "Two electronic states cross at the path's highest point."}, "run_times": ["a first look at one charge, with several r²SCAN relaxations side by side, in our DFT code (97 atoms): 543 s on 16 vCPUs (AMD EPYC).", "a stretch of the search, which is many r²SCAN relaxations and elastic bands, in our DFT code, 2 runs (97 atoms): 3,614 to 6,094 s each on 16 vCPUs (AMD EPYC).", "r²SCAN single point, in our DFT code, 4 runs (97 atoms): 14 to 26 s each on 16 vCPUs (AMD EPYC).", "a stretch of the search, which is many r²SCAN relaxations and elastic bands, in our DFT code (325 atoms): 2,378 s on 32 vCPUs (AMD EPYC).", "r²SCAN single point, at the higher cutoff and on the finer mesh, in our DFT code, 2 runs (325 atoms): 190 to 343 s each on 16 vCPUs (AMD EPYC).", "relaxations in r²SCAN and then in HSE06, in our DFT code (97 atoms): 229 s on 16 vCPUs (AMD EPYC).", "elastic bands in r²SCAN and then in HSE06, with their ends' relaxations, in our DFT code (97 atoms): 1,399 s on 16 vCPUs (AMD EPYC).", "HSE06 single point, in our DFT code (97 atoms): 245 s on 16 vCPUs (AMD EPYC)."]}